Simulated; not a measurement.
{"formula": "RbTlAsS3", "space_group": "C2/m", "property": "electric field gradients and quadrupole couplings", "method": {"name": "r²SCAN+rVV10", "program": "dft", "known_error": "In our tests on 74 crystals, 83 quadrupole couplings of various elements lay typically 10% from the measured ones, and within 25% four times in five, though small ones can be far off."}, "notes": ["The gradients are for atoms at rest. Vzz is the tensor's principal value of largest size. A coupling is the size of eQVzz/h, for the isotope's tabulated quadrupole moment Q (Stone, IAEA, INDC(NDS)-0833, 2021). A site's number counts its element's sites in the structure's order.", "Spin–orbit coupling is left out, which can move the gradients at and beside Tl. In our tests it moved some heavy elements' by next to nothing, and Bi's in Bi₂Se₃ by over half.", "We haven't compared a gradient at Tl with measurement, so the known error doesn't cover it.", "The remaining notes are on the crystal's structure and ground state.", "The gap in r²SCAN+rVV10 is typically 20 to 30% too narrow, by our tests."], "caution": "Some of these results are doubtful; see the notes after them.", "structure": {"cell": {"a": 11.34, "b": 7.975, "c": 8.293, "beta": 109.26}, "sites": [["Rb", "4i", 0.1325, 0, 0.4056], ["Tl", "4g", 0, 0.2334, 0], ["As", "4i", 0.4523, 0, 0.34], ["S", "4i", 0.3878, 0, 0.7499], ["S", "8j", 0.155, 0.2749, 0.7314]], "relaxed_in": "r²SCAN+rVV10", "starting_structure": "a calculated one from the Alexandria database"}, "values": {"sites": {"Rb": {"Vzz_1e21_V_per_m2": 0.77, "asymmetry": 0.74, "isotope": "87Rb", "quadrupole_coupling_size_MHz": 2.48, "highest_NQR_line_MHz": 1.35}, "Tl": {"Vzz_1e21_V_per_m2": 13.4, "asymmetry": 0.82}, "As": {"Vzz_1e21_V_per_m2": 3.16, "asymmetry": 0.77, "Vzz_axis": "towards a neighbouring S", "isotope": "75As", "quadrupole_coupling_size_MHz": 23.7, "highest_NQR_line_MHz": 13.0}, "S1": {"Vzz_1e21_V_per_m2": 18.1, "asymmetry": 0.11, "isotope": "33S", "quadrupole_coupling_size_MHz": 30.5, "highest_NQR_line_MHz": 15.3}, "S2": {"Vzz_1e21_V_per_m2": 21.0, "asymmetry": 0.1, "isotope": "33S", "quadrupole_coupling_size_MHz": 35.3, "highest_NQR_line_MHz": 17.7}}}, "ground_state": {"method": "r²SCAN+rVV10", "program": "dft", "energy_above_hull_meV_per_atom": 62, "magnetic_order": "none"}, "notes_on_the_results": {"notes": ["By Löwdin's projections, As's p orbital along the axis of Vzz holds 0.92 electrons, and the two across it 0.96 each on average. These counts move charge from anions to cations, so they compare only between sites with like neighbours, and to about 0.03 electron. In our tests an imbalance of under 0.2 electron followed the gradient poorly.", "Where the asymmetry is near 1, Vzz's sign and axis say little.", "The remaining notes are on the crystal's structure and ground state.", "The crystal's relaxation moved far from the starting structure."]}, "run_times": {"this_property": ["r²SCAN+rVV10 single point with electric field gradients (12 atoms, 147 k-points): 12 s on 16 vCPUs (Intel Xeon).", "r²SCAN+rVV10 single point (12 atoms, 147 k-points): 16 s on 16 vCPUs (Intel Xeon).", "Together these used 7.5 vCPU-minutes."]}}